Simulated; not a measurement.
{"material": "CuAu(101) on LaAlO₃(11−20) (rhombohedral perovskite structure)", "family": "metal films on oxides and halides", "design": {"metal": "CuAu(101)", "substrate": "LaAlO3(11-20)"}, "interface": "CuAu(101) on LaAlO₃(11−20) (rhombohedral perovskite structure)", "metal_structure": "L1₀", "model": "A clean film on a clean face, at 0 K. It is strained to a common cell with at least six of its atoms to a layer, and never to a smaller one or a multiple of that, even where the two lattices match, so it usually meets the face at many different sites. The work of adhesion is the work to part them, or twice the metal's surface energy if that is less. The contact angle follows from it by the Young–Dupré equation.", "method": "r²SCAN+rVV10 with PAW at 450 eV, in the DFT code. The learned potential PET-MAD searched for the face's reconstruction and the film's placing, and DFT relaxed the lowest that it found, with the ceramic's lower half held and the film's outer layers rigid. There is no dipole correction. Each material's crystal and surface energy, and an insulator's band edges, were calculated once beforehand, and aren't among this design's timed runs.", "check_against_measurements": {"summary": "The work of adhesion was compared with published wetting, mostly read at second hand (Harding 1970, Ogino 1973, Li 1992, Gladkikh 2015, and others). Nearly all is of liquid drops, whose works were divided by 0.78, the median ratio of the liquids' measured tensions to the calculated surface energies. On 46 pairs, changes were 0.73 J/m² off, against 0.84 for predicting none, but changes of substrate alone were no better than predicting none, and Fe, Co and Ni on silica came out about 1 J/m² too low. So the least change is supported only for a change of metal. A single contact angle, fitted to all pairs, does better, at 0.60. Pairs that reacted in the laboratory were left out, though some are allowed here, such as Ti on MgO. The angle was not scored, and the height and the barrier are unchecked. Three pairs that were found later, on Y₂O₃ and BaTiO₃, were missed by 0.4 to 0.6 J/m², and leave those figures nearly as they are. Only 16 of the listed crystals were compared, so the rest are unchecked, as are films of Sb, Bi and compounds.", "properties": {"work of adhesion": {"bar": "missed, with an error in a change of 0.73 J/m² where at most 0.45 was allowed, and 73% of signs right where 80% were needed", "least_change_taken_as_resolved": "0.8 J/m²"}}, "failed": {"a work of adhesion's change between two substrates": "an error in a change of 0.68 J/m², against a bar of 0.45 and 0.60 for predicting no change"}}, "known_limit": "The work to part is the strained film's, while the metal's surface energy is the unstrained one. The contact angle, the cap on the work of adhesion and any interface energy therefore mix the two, and may be biased where the strain changes the film's area by over 5%, as it does in this cell. The size of that bias wasn't calculated.", "warnings": ["The film is perfectly ordered, and none of its elements is let gather at a face. Its contact angle is only formal."], "work_of_adhesion_J_per_m2": 0.89, "work_to_part_J_per_m2": 0.89, "work_to_part_before_sides_relax_J_per_m2": 1.04, "work_to_part_by_PET_MAD_J_per_m2": 0.45, "given_back_as_sides_relax_J_per_m2": {"film": 0.08, "ceramic": 0.07}, "contact_angle_degrees": 112, "metal_surface_energy_J_per_m2": 1.41, "ceramic_surface_energy_mean_of_both_faces_J_per_m2": 1.86, "first_layer_above_highest_ceramic_atom_angstrom": 2.15, "first_layer_to_nearest_ceramic_atom": {"Au–O": {"least_angstrom": 2.57, "mean_angstrom": 2.94, "film_atoms": 10, "film_atoms_near_the_least": 5, "near_means_within_angstrom": 0.35}, "Au–La": {"least_angstrom": 3.29, "mean_angstrom": 3.83, "film_atoms": 10, "film_atoms_near_the_least": 5, "near_means_within_angstrom": 0.35}, "Au–Al": {"least_angstrom": 3.38, "mean_angstrom": 4.02, "film_atoms": 10, "film_atoms_near_the_least": 4, "near_means_within_angstrom": 0.35}, "Cu–O": {"least_angstrom": 1.97, "mean_angstrom": 2.75, "film_atoms": 10, "film_atoms_near_the_least": 4, "near_means_within_angstrom": 0.35}, "Cu–La": {"least_angstrom": 3.32, "mean_angstrom": 3.52, "film_atoms": 10, "film_atoms_near_the_least": 8, "near_means_within_angstrom": 0.35}, "Cu–Al": {"least_angstrom": 3.29, "mean_angstrom": 3.63, "film_atoms": 10, "film_atoms_near_the_least": 6, "near_means_within_angstrom": 0.35}}, "in_the_top_angstrom_of_a_cell_of_the_bare_face": "3 O and 2 La", "area_angstrom2": 121.3, "film_principal_strains": [0.0005, -0.061], "angle_as_laid_between_film_shortest_in_plane_bond_and_face_shortest_repeat_degrees": 59.4, "k_mesh": [5, 1, 1], "electron_barrier_with_HSE06_edges_eV": 1.84, "ceramic_HSE06_gap_on_its_mesh_eV": 5.29, "barrier_range_over_the_middle_atoms_eV": 0.37, "barrier_definition": "The bulk's HSE06 conduction edge, lined up on the electrostatic potential at the slab's middle atoms, less the slab's r²SCAN+rVV10 Fermi level. The range is the span of those atoms' line-ups. That span is between single sites of a thin, relaxed slab, and isn't the mean's error. In 173 test designs the innermost atoms alone moved the mean by at most about 0.25 eV.", "bulk_HSE06_and_r2SCAN_edges_seconds_on_16_CPUs": 36, "crystals": ["LaAlO₃ is indexed in R-3c, with a = 5.353 Å, c = 13.077 Å, as DFT relaxed it. It started from the Crystallography Open Database's entry 1521190, which PET-MAD relaxed first.", "CuAu is indexed in P4/mmm, with a = 2.845 Å, c = 3.533 Å, as DFT relaxed it. It started from the Crystallography Open Database's entry 9004223, which PET-MAD relaxed first."], "structure_relaxed_by_PET_MAD": {"cell_angstrom": [[-0.014, 5.344, 0.0], [-22.691, 0.0, 0.0], [0.0, 0.0, 30.219]], "elements": ["O", "O", "O", "O", "O", "O", "O", "O", "O", "La", "La", "La", "La", "La", "La", "Al", "Al", "Al", "Al", "Al", "Al", "O", "O", "O", "O", "O", "O", "O", "O", "O", "O", "O", "O", "O", "O", "O", "O", "O", "O", "La", "La", "La", "La", "La", "La", "Al", "Al", "Al", "Al", "Al", "Al", "O", "O", "O", "O", "O", "O", "O", "O", "O", "O", "O", "O", "O", "O", "O", "O", "O", "O", "La", "La", "La", "La", "La", "La", "Al", "Al", "Al", "Al", "Al", "Al", "O", "O", "O", "O", "O", "O", "O", "O", "O", "O", "O", "O", "O", "O", "O", "O", "O", "O", "La", "La", "La", "La", "La", "La", "Al", "Al", "Al", "Al", "Al", "Al", "O", "O", "O", "O", "O", "O", "O", "O", "O", "Cu", "Cu", "Cu", "Cu", "Cu", "Cu", "Cu", "Cu", "Cu", "Cu", "Au", "Au", "Au", "Au", "Au", "Au", "Au", "Au", "Au", "Au", "Cu", "Cu", "Cu", "Cu", "Cu", "Cu", "Cu", "Cu", "Cu", "Cu", "Au", "Au", "Au", "Au", "Au", "Au", "Au", "Au", "Au", "Au", "Cu", "Cu", "Cu", "Cu", "Cu", "Cu", "Cu", "Cu", "Cu", "Cu", "Au", "Au", "Au", "Au", "Au", "Au", "Au", "Au", "Au", "Au", "Cu", "Cu", "Cu", "Cu", "Cu", "Cu", "Cu", "Cu", "Cu", "Cu", "Au", "Au", "Au", "Au", "Au", "Au", "Au", "Au", "Au", "Au"], "positions_angstrom": [[-3.806, 1.671, 5.5], [-11.37, 1.671, 5.5], [-18.934, 1.671, 5.5], [-7.553, 3.668, 5.5], [-15.117, 3.668, 5.5], [-22.68, 3.668, 5.5], [-1.905, 5.341, 6.412], [-9.469, 5.341, 6.412], [-17.032, 5.341, 6.412], [-1.898, 2.67, 6.418], [-9.462, 2.67, 6.418], [-17.026, 2.67, 6.418], [-5.68, 2.669, 6.457], [-13.243, 2.669, 6.457], [-20.807, 2.669, 6.457], [-0.032, 5.124, 6.594], [-7.596, 5.124, 6.594], [-15.159, 5.124, 6.594], [-3.764, 0.216, 6.594], [-11.328, 0.216, 6.594], [-18.892, 0.216, 6.594], [-5.687, 5.342, 6.539], [-13.251, 5.342, 6.539], [-20.814, 5.342, 6.539], [-3.74, 3.911, 7.615], [-11.304, 3.911, 7.615], [-18.868, 3.911, 7.615], [-0.057, 1.429, 7.616], [-7.62, 1.429, 7.616], [-15.184, 1.429, 7.616], [-0.078, 4.144, 8.091], [-7.641, 4.144, 8.091], [-15.205, 4.144, 8.091], [-3.719, 1.197, 8.091], [-11.282, 1.197, 8.091], [-18.846, 1.197, 8.091], [-5.68, 2.671, 9.063], [-13.244, 2.671, 9.063], [-20.807, 2.671, 9.063], [-5.687, 5.342, 9.209], [-13.25, 5.342, 9.209], [-20.814, 5.342, 9.209], [-1.904, 5.342, 9.22], [-9.468, 5.342, 9.22], [-17.032, 5.342, 9.22], [-3.802, 2.677, 9.187], [-11.365, 2.677, 9.187], [-18.929, 2.677, 9.187], [-22.686, 2.665, 9.187], [-7.558, 2.665, 9.187], [-15.122, 2.665, 9.187], [-1.898, 2.671, 9.292], [-9.462, 2.671, 9.292], [-17.026, 2.671, 9.292], [-7.461, 1.261, 10.464], [-15.025, 1.261, 10.464], [-22.589, 1.261, 10.464], [-3.898, 4.082, 10.464], [-11.462, 4.082, 10.464], [-19.026, 4.082, 10.464], [-7.468, 3.933, 10.614], [-15.032, 3.933, 10.614], [-22.596, 3.933, 10.614], [-3.891, 1.41, 10.614], [-11.455, 1.41, 10.614], [-19.019, 1.41, 10.614], [-1.906, 5.342, 11.772], [-9.468, 5.347, 11.79], [-17.035, 5.331, 11.788], [-1.903, 2.673, 11.835], [-9.452, 2.669, 11.844], [-17.045, 2.675, 11.846], [-5.67, 2.673, 11.844], [-13.249, 2.672, 11.851], [-20.824, 2.674, 11.842], [-22.701, 5.346, 11.877], [-7.566, 5.348, 11.896], [-15.138, 5.352, 11.904], [-3.79, -0.002, 11.88], [-11.352, -0.01, 11.907], [-18.922, -0.003, 11.891], [-5.688, 5.336, 12.012], [-13.252, 5.344, 12.046], [-20.815, 5.351, 12.006], [-3.714, 3.867, 12.979], [-11.28, 3.847, 13.012], [-18.869, 3.882, 13.024], [-0.086, 1.479, 12.973], [-7.625, 1.471, 13.019], [-15.222, 1.491, 13.01], [-3.732, 1.213, 13.452], [-11.29, 1.169, 13.521], [-18.843, 1.199, 13.485], [-0.063, 4.132, 13.448], [-7.641, 4.151, 13.496], [-15.194, 4.166, 13.516], [-5.658, 2.71, 14.451], [-13.251, 2.658, 14.494], [-20.832, 2.626, 14.438], [-5.642, 5.337, 14.602], [-13.257, 5.343, 14.658], [-20.861, 5.357, 14.582], [-1.903, 5.347, 14.653], [-9.432, 5.359, 14.745], [-17.08, 5.319, 14.728], [-3.758, 2.835, 14.452], [-11.322, 2.802, 14.469], [-18.942, 2.815, 14.469], [-0.037, 2.512, 14.448], [-7.553, 2.531, 14.468], [-15.175, 2.533, 14.47], [-1.896, 2.672, 14.598], [-9.438, 2.629, 14.634], [-17.056, 2.727, 14.632], [-7.417, 1.138, 15.648], [-15.177, 1.114, 15.619], [-22.696, 1.059, 15.533], [-3.781, 4.282, 15.548], [-11.347, 4.213, 15.621], [-19.1, 4.192, 15.662], [-15.612, 3.95, 17.843], [-11.133, 3.969, 17.598], [-6.624, 3.956, 17.849], [-2.043, 3.94, 17.912], [-20.085, 3.946, 17.518], [-15.577, 1.294, 17.589], [-11.121, 1.308, 17.839], [-6.648, 1.296, 17.553], [-2.039, 1.302, 17.943], [-20.136, 1.295, 17.882], [-17.845, 2.603, 17.9], [-13.353, 2.633, 17.898], [-8.876, 2.641, 17.913], [-4.336, 2.608, 17.835], [-22.406, 2.622, 17.855], [-17.837, 5.297, 17.966], [-13.362, 5.301, 17.976], [-8.89, 5.298, 17.983], [-4.332, 5.3, 17.888], [-22.419, 5.269, 17.858], [-17.748, 3.951, 20.24], [-13.223, 3.956, 20.247], [-8.671, 3.956, 20.247], [-4.128, 3.96, 20.197], [-22.274, 3.967, 20.17], [-17.749, 1.299, 20.24], [-13.211, 1.31, 20.244], [-8.67, 1.313, 20.25], [-4.117, 1.286, 20.176], [-22.264, 1.29, 20.193], [-15.475, 2.614, 20.133], [-10.942, 2.65, 20.135], [-6.386, 2.618, 20.13], [-1.836, 2.627, 20.224], [-20.004, 2.639, 20.144], [-15.478, 5.304, 20.158], [-10.946, 5.305, 20.166], [-6.404, 5.308, 20.129], [-1.842, 5.297, 20.206], [-20.005, 5.29, 20.145], [-15.067, 3.967, 22.502], [-10.529, 3.967, 22.502], [-5.991, 3.967, 22.502], [-1.453, 3.967, 22.502], [-19.606, 3.967, 22.502], [-15.06, 1.295, 22.502], [-10.522, 1.295, 22.502], [-5.984, 1.295, 22.502], [-1.446, 1.295, 22.502], [-19.599, 1.295, 22.502], [-17.333, 2.631, 22.503], [-12.795, 2.631, 22.503], [-8.257, 2.631, 22.503], [-3.718, 2.631, 22.503], [-21.871, 2.631, 22.503], [-17.34, 5.303, 22.503], [-12.802, 5.303, 22.503], [-8.263, 5.303, 22.503], [-3.725, 5.303, 22.503], [-21.878, 5.303, 22.503], [-16.853, 3.967, 24.718], [-12.315, 3.967, 24.718], [-7.776, 3.967, 24.718], [-3.238, 3.967, 24.718], [-21.391, 3.967, 24.718], [-16.846, 1.295, 24.718], [-12.308, 1.295, 24.718], [-7.77, 1.295, 24.718], [-3.231, 1.295, 24.718], [-21.384, 1.295, 24.718], [-14.58, 2.631, 24.719], [-10.042, 2.631, 24.719], [-5.504, 2.631, 24.719], [-0.966, 2.631, 24.719], [-19.119, 2.631, 24.719], [-14.587, 5.303, 24.719], [-10.049, 5.303, 24.719], [-5.511, 5.303, 24.719], [-0.972, 5.303, 24.719], [-19.125, 5.303, 24.719]]}, "structure_relaxed_by_DFT": {"cell_angstrom": [[-0.014, 5.344, 0.0], [-22.691, 0.0, 0.0], [0.0, 0.0, 30.219]], "elements": ["O", "O", "O", "O", "O", "O", "O", "O", "O", "La", "La", "La", "La", "La", "La", "Al", "Al", "Al", "Al", "Al", "Al", "O", "O", "O", "O", "O", "O", "O", "O", "O", "O", "O", "O", "O", "O", "O", "O", "O", "O", "La", "La", "La", "La", "La", "La", "Al", "Al", "Al", "Al", "Al", "Al", "O", "O", "O", "O", "O", "O", "O", "O", "O", "O", "O", "O", "O", "O", "O", "O", "O", "O", "La", "La", "La", "La", "La", "La", "Al", "Al", "Al", "Al", "Al", "Al", "O", "O", "O", "O", "O", "O", "O", "O", "O", "O", "O", "O", "O", "O", "O", "O", "O", "O", "La", "La", "La", "La", "La", "La", "Al", "Al", "Al", "Al", "Al", "Al", "O", "O", "O", "O", "O", "O", "O", "O", "O", "Cu", "Cu", "Cu", "Cu", "Cu", "Cu", "Cu", "Cu", "Cu", "Cu", "Au", "Au", "Au", "Au", "Au", "Au", "Au", "Au", "Au", "Au", "Cu", "Cu", "Cu", "Cu", "Cu", "Cu", "Cu", "Cu", "Cu", "Cu", "Au", "Au", "Au", "Au", "Au", "Au", "Au", "Au", "Au", "Au", "Cu", "Cu", "Cu", "Cu", "Cu", "Cu", "Cu", "Cu", "Cu", "Cu", "Au", "Au", "Au", "Au", "Au", "Au", "Au", "Au", "Au", "Au", "Cu", "Cu", "Cu", "Cu", "Cu", "Cu", "Cu", "Cu", "Cu", "Cu", "Au", "Au", "Au", "Au", "Au", "Au", "Au", "Au", "Au", "Au"], "positions_angstrom": [[-3.806, 1.671, 5.5], [-11.37, 1.671, 5.5], [-18.934, 1.671, 5.5], [-7.553, 3.668, 5.5], [-15.117, 3.668, 5.5], [-22.68, 3.668, 5.5], [-1.905, 5.341, 6.412], [-9.469, 5.341, 6.412], [-17.032, 5.341, 6.412], [-1.898, 2.67, 6.418], [-9.462, 2.67, 6.418], [-17.026, 2.67, 6.418], [-5.68, 2.669, 6.457], [-13.243, 2.669, 6.457], [-20.807, 2.669, 6.457], [-0.032, 5.124, 6.594], [-7.596, 5.124, 6.594], [-15.159, 5.124, 6.594], [-3.764, 0.216, 6.594], [-11.328, 0.216, 6.594], [-18.892, 0.216, 6.594], [-5.687, 5.342, 6.539], [-13.251, 5.342, 6.539], [-20.814, 5.342, 6.539], [-3.74, 3.911, 7.615], [-11.304, 3.911, 7.615], [-18.868, 3.911, 7.615], [-0.057, 1.429, 7.616], [-7.62, 1.429, 7.616], [-15.184, 1.429, 7.616], [-0.078, 4.144, 8.091], [-7.641, 4.144, 8.091], [-15.205, 4.144, 8.091], [-3.719, 1.197, 8.091], [-11.282, 1.197, 8.091], [-18.846, 1.197, 8.091], [-5.68, 2.671, 9.063], [-13.244, 2.671, 9.063], [-20.807, 2.671, 9.063], [-5.687, 5.342, 9.209], [-13.25, 5.342, 9.209], [-20.814, 5.342, 9.209], [-1.904, 5.342, 9.22], [-9.468, 5.342, 9.22], [-17.032, 5.342, 9.22], [-3.802, 2.677, 9.187], [-11.365, 2.677, 9.187], [-18.929, 2.677, 9.187], [-22.686, 2.665, 9.187], [-7.558, 2.665, 9.187], [-15.122, 2.665, 9.187], [-1.898, 2.671, 9.292], [-9.462, 2.671, 9.292], [-17.026, 2.671, 9.292], [-7.461, 1.261, 10.464], [-15.025, 1.261, 10.464], [-22.589, 1.261, 10.464], [-3.898, 4.082, 10.464], [-11.462, 4.082, 10.464], [-19.026, 4.082, 10.464], [-7.468, 3.933, 10.614], [-15.032, 3.933, 10.614], [-22.596, 3.933, 10.614], [-3.891, 1.41, 10.614], [-11.455, 1.41, 10.614], [-19.019, 1.41, 10.614], [-1.906, 5.343, 11.767], [-9.467, 5.35, 11.79], [-17.036, 5.334, 11.789], [-1.9, 2.672, 11.846], [-9.448, 2.667, 11.858], [-17.04, 2.674, 11.858], [-5.667, 2.672, 11.85], [-13.245, 2.67, 11.863], [-20.821, 2.669, 11.85], [-22.7, 5.345, 11.878], [-7.564, 5.346, 11.893], [-15.134, 5.351, 11.907], [-3.79, -0.002, 11.878], [-11.356, -0.01, 11.907], [-18.925, -0.004, 11.893], [-5.686, 5.336, 12.001], [-13.252, 5.343, 12.042], [-20.817, 5.351, 12.002], [-3.718, 3.866, 12.975], [-11.277, 3.843, 13.002], [-18.874, 3.872, 13.016], [-0.085, 1.479, 12.972], [-7.615, 1.469, 13.014], [-15.215, 1.495, 13.003], [-3.734, 1.218, 13.443], [-11.294, 1.176, 13.51], [-18.855, 1.196, 13.483], [-0.068, 4.127, 13.443], [-7.635, 4.142, 13.481], [-15.196, 4.162, 13.51], [-5.657, 2.712, 14.446], [-13.247, 2.666, 14.486], [-20.836, 2.627, 14.438], [-5.642, 5.341, 14.587], [-13.256, 5.341, 14.683], [-20.864, 5.343, 14.59], [-1.907, 5.344, 14.639], [-9.421, 5.355, 14.72], [-17.089, 5.32, 14.721], [-3.76, 2.842, 14.455], [-11.319, 2.807, 14.464], [-18.946, 2.815, 14.467], [-0.04, 2.503, 14.451], [-7.548, 2.522, 14.467], [-15.177, 2.529, 14.465], [-1.901, 2.672, 14.588], [-9.434, 2.627, 14.609], [-17.059, 2.717, 14.607], [-7.406, 1.125, 15.628], [-15.176, 1.103, 15.593], [-22.707, 1.046, 15.527], [-3.784, 4.299, 15.533], [-11.328, 4.232, 15.591], [-19.1, 4.202, 15.637], [-15.534, 3.964, 17.767], [-11.088, 3.981, 17.526], [-6.571, 3.954, 17.797], [-1.956, 3.953, 17.854], [-19.996, 3.978, 17.49], [-15.514, 1.298, 17.525], [-11.069, 1.309, 17.766], [-6.61, 1.293, 17.502], [-1.97, 1.31, 17.876], [-20.037, 1.315, 17.795], [-17.773, 2.626, 17.884], [-13.3, 2.636, 17.876], [-8.837, 2.644, 17.89], [-4.282, 2.604, 17.818], [-22.329, 2.666, 17.806], [-17.772, 5.32, 17.96], [-13.312, 5.306, 17.972], [-8.847, 5.297, 17.966], [-4.278, 5.298, 17.853], [-22.348, 5.312, 17.835], [-17.889, 3.955, 20.22], [-13.365, 3.95, 20.233], [-8.803, 3.954, 20.232], [-4.26, 3.959, 20.162], [-22.406, 3.979, 20.153], [-17.897, 1.31, 20.233], [-13.347, 1.313, 20.23], [-8.808, 1.311, 20.226], [-4.248, 1.284, 20.163], [-22.397, 1.301, 20.151], [-15.6, 2.613, 20.049], [-11.061, 2.65, 20.05], [-6.501, 2.615, 20.057], [-1.953, 2.632, 20.151], [-20.132, 2.649, 20.056], [-15.597, 5.306, 20.081], [-11.067, 5.3, 20.077], [-6.522, 5.308, 20.05], [-1.964, 5.301, 20.133], [-20.126, 5.3, 20.051], [-15.002, 3.966, 22.42], [-10.464, 3.966, 22.42], [-5.926, 3.966, 22.42], [-1.388, 3.966, 22.42], [-19.541, 3.966, 22.42], [-14.996, 1.294, 22.42], [-10.457, 1.294, 22.42], [-5.919, 1.294, 22.42], [-1.381, 1.294, 22.42], [-19.534, 1.294, 22.42], [-17.268, 2.63, 22.42], [-12.73, 2.63, 22.42], [-8.192, 2.63, 22.42], [-3.653, 2.63, 22.42], [-21.806, 2.63, 22.42], [-17.275, 5.302, 22.42], [-12.737, 5.302, 22.42], [-8.198, 5.302, 22.42], [-3.66, 5.302, 22.42], [-21.813, 5.302, 22.42], [-16.788, 3.966, 24.636], [-12.25, 3.966, 24.636], [-7.711, 3.966, 24.636], [-3.173, 3.966, 24.636], [-21.326, 3.966, 24.636], [-16.781, 1.294, 24.636], [-12.243, 1.294, 24.636], [-7.705, 1.294, 24.636], [-3.166, 1.294, 24.636], [-21.319, 1.294, 24.636], [-14.515, 2.63, 24.636], [-9.977, 2.63, 24.636], [-5.439, 2.63, 24.636], [-0.901, 2.63, 24.636], [-19.054, 2.63, 24.636], [-14.522, 5.302, 24.636], [-9.984, 5.302, 24.636], [-5.446, 5.302, 24.636], [-0.907, 5.302, 24.636], [-19.06, 5.302, 24.636]]}, "run_times": ["search of a film's placings with PET-MAD (200 atoms): 250 s on 16 vCPUs (AMD EPYC).", "r²SCAN+rVV10 relaxation of a slab, 5 runs (80 to 200 atoms): 62 to 605 s each on 16 vCPUs (AMD EPYC, Intel Xeon).", "r²SCAN+rVV10 levels of a slab (200 atoms): 217 s on 16 vCPUs (AMD EPYC)."]}